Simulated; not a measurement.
{"formula": "Na2AcPaSe4", "space_group": "P2/m", "property": "magnetic ground state among collinear orders", "method": {"name": "r²SCAN+rVV10", "program": "dft", "known_error": "On compounds of Ce, Yb and the actinides in our tests, it told rightly whether a magnet has a net moment or is an antiferromagnet in 29 of 41, and gave moments to 30 of 43 that have no magnetic order."}, "notes": ["The moments are spins alone, and a site's is that within a sphere whose radius is about 0.4 of its atom's shortest bond.", "The values with spin–orbit coupling rest on a further run, with no atom moved and the spins started along c. All the others leave it out.", "Few compounds of Pa have been made, so a missing competing phase is likelier than usual.", "A partly filled 5f shell has several states in r²SCAN, and a calculation can end in one that is up to 0.1 eV per atom above the lowest, with another gap and another ranking of the magnetic orders.", "The moments on protactinium are the spins alone, without the orbital moment, which opposes the spin and is usually as large or larger. The real moments on protactinium, and their order, may be quite different, or they may vanish.", "r²SCAN puts the filled 5f levels of protactinium too high and the empty ones too low, which can close a gap.", "r²SCAN+rVV10 can give a metal moments that are too large, or that the real one lacks, and can choose the wrong order."], "caution": "Some of these results are doubtful; see the notes after them.", "values": {"magnetic_order": "antiferromagnetic", "kind_of_order_is_decided_in_this_method": false, "net_moment_μB_per_formula_unit": 0.0, "site_moments_μB": {"Ac": [0.03, -0.03], "Pa": [1.42, -1.42]}, "with_spin_orbit": {"sizes_of_spin_moments_μB": {"Pa": 1.3}}, "without_it_on_the_same_k_points": {"sizes_of_spin_moments_μB": {"Pa": 1.42}}, "list_of_orders": [{"order": "the ground state's order (spins opposed in none of the Pa–Pa pairs at 4.29 Å, all at 7.37 Å and none at 7.52 Å)", "energy_meV_per_magnetic_atom": -1.7}, {"order": "parallel spins", "energy_meV_per_magnetic_atom": 0}, {"order": "spins opposed in none of the Pa–Pa pairs at 4.29 Å, all at 7.37 Å and all at 7.52 Å", "energy_meV_per_magnetic_atom": 8.5}, {"order": "spins opposed in none of the Pa–Pa pairs at 4.29 Å, none at 7.37 Å and all at 7.52 Å", "energy_meV_per_magnetic_atom": 9.8}, {"order": "spins opposed in all of the Pa–Pa pairs at 4.29 Å, none at 7.37 Å and all at 7.52 Å", "energy_meV_per_magnetic_atom": 99}]}, "structure": {"cell": {"a": 7.372, "b": 4.295, "c": 7.519, "beta": 109.79}, "sites": [["Na", "1a", 0, 0, 0], ["Na", "1f", 0, 0.5, 0.5], ["Ac", "1e", 0.5, 0.5, 0], ["Pa", "1g", 0.5, 0, 0.5], ["Se", "2m", 0.2499, 0, 0.7346], ["Se", "2n", 0.2579, 0.5, 0.2652]], "relaxed_in": "r²SCAN+rVV10", "starting_structure": "a calculated one from the Alexandria database"}, "ground_state": {"method": "r²SCAN+rVV10", "program": "dft", "energy_above_hull_meV_per_atom": 55}, "notes_on_the_results": {"notes": ["By their coarse meshes of k-points, the list's energies can be several meV off.", "The magnetic order is undecided, since the lowest states are too close to rank with confidence. One of them has a net moment of 2.0 μB per formula unit, and the values are for another. Spins are parallel out to 4.29 Å, and opposed in all of the Pa–Pa pairs at 7.37 Å and in none at 7.52 Å. The spins form alternating (100) layers, 6.9 Å apart.", "This is the lowest state found from ten collinear starts. The list's distances and energies, per Pa, are from rougher runs with fewer k-points, on the structure relaxed from parallel spins. With the full k-points, and relaxed only where that promised a gain, this state lies 1.3 meV per Pa below parallel spins. Relaxing this order promised next to no gain, so its structure is the one to which the parallel start relaxed. The list leaves out further states, from +65 up.", "Spin–orbit coupling takes the ground state's density of states at the Fermi level from 0.28 to 0.42 per eV per atom."]}}